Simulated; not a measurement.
{"formula": "Y2CuGe6", "space_group": "Amm2", "property": "electric field gradients and quadrupole couplings", "method": {"name": "r²SCAN", "program": "dft", "known_error": "In our tests on 74 crystals, 83 quadrupole couplings of various elements lay typically 10% from the measured ones, and within 25% four times in five, though small ones can be far off."}, "notes": ["The gradients are for atoms at rest. Vzz is the tensor's principal value of largest size. A coupling is the size of eQVzz/h, for the isotope's tabulated quadrupole moment Q (Stone, IAEA, INDC(NDS)-0833, 2021). A site's number counts its element's sites in the structure's order.", "The remaining notes are on the crystal's structure and ground state.", "A real form can lie above another if it is made at high pressure or temperature. DFT can also misrank two forms, as r²SCAN puts rutile above anatase, and hcp Co above bcc."], "caution": "Some of these results are doubtful; see the notes after them.", "structure": {"cell": {"a": 4.095, "b": 4.009, "c": 21.33}, "sites": [["Y", "2a", 0, 0, 0], ["Y", "2a", 0, 0, 0.3347], ["Cu", "2b", 0.5, 0, 0.5564], ["Ge", "2a", 0, 0, 0.6155], ["Ge", "2a", 0, 0, 0.7307], ["Ge", "2b", 0.5, 0, 0.1163], ["Ge", "2b", 0.5, 0, 0.2319], ["Ge", "2b", 0.5, 0, 0.4479], ["Ge", "2b", 0.5, 0, 0.8768]], "relaxed_in": "r²SCAN", "starting_structure": "a calculated one from the Materials Project"}, "values": {"sites": {"Y1": {"Vzz_1e21_V_per_m2": -2.25, "asymmetry": 0.99}, "Y2": {"Vzz_1e21_V_per_m2": 1.86, "asymmetry": 0.51}, "Cu": {"Vzz_1e21_V_per_m2": -1.03, "asymmetry": 0.39, "Vzz_axis": "along c (towards a neighbouring Ge)", "isotope": "63Cu", "quadrupole_coupling_size_MHz": 5.46, "highest_NQR_line_MHz": 2.8}, "Ge1": {"Vzz_1e21_V_per_m2": -9.36, "asymmetry": 0.48, "isotope": "73Ge", "quadrupole_coupling_size_MHz": 44.4, "highest_NQR_line_MHz": 7.26}, "Ge2": {"Vzz_1e21_V_per_m2": 6.68, "asymmetry": 0.9, "isotope": "73Ge", "quadrupole_coupling_size_MHz": 31.6, "highest_NQR_line_MHz": 4.91}, "Ge3": {"Vzz_1e21_V_per_m2": 8.63, "asymmetry": 0.99, "isotope": "73Ge", "quadrupole_coupling_size_MHz": 40.9, "highest_NQR_line_MHz": 6.25}, "Ge4": {"Vzz_1e21_V_per_m2": -6.39, "asymmetry": 0.92, "isotope": "73Ge", "quadrupole_coupling_size_MHz": 30.3, "highest_NQR_line_MHz": 4.68}, "Ge5": {"Vzz_1e21_V_per_m2": 5.78, "asymmetry": 0.64, "isotope": "73Ge", "quadrupole_coupling_size_MHz": 27.4, "highest_NQR_line_MHz": 4.41}, "Ge6": {"Vzz_1e21_V_per_m2": -10.2, "asymmetry": 0.07, "isotope": "73Ge", "quadrupole_coupling_size_MHz": 48.3, "highest_NQR_line_MHz": 8.05}}}, "ground_state": {"method": "r²SCAN", "program": "dft", "energy_above_hull_meV_per_atom": 67, "magnetic_order": "none"}, "notes_on_the_results": {"notes": ["By Löwdin's projections, Cu's d orbitals hold 9.67 electrons, and dxy + dx²−y² − (dxz + dyz)/2 − dz² is 0.00, with z along the axis of Vzz. These counts move charge from anions to cations, so they compare only between sites with like neighbours, and to about 0.03 electron. A positive imbalance makes Vzz more positive, but uneven p orbitals, which aren't counted, often outweigh it.", "At Y1, Y2, Ge1, Ge2, Ge3, Ge4, Ge5 and Ge6, a coarser mesh of k-points may change the gradient by up to a quarter, or by 0.04 × 10²¹ V/m² where it is small.", "Where the asymmetry is near 1, Vzz's sign and axis say little.", "The remaining notes are on the crystal's structure and ground state.", "The crystal lies 67 meV per atom above another structure of this formula, one built by analogy with a form of Dy₂PdGe₆, in space group Cmce."]}, "run_times": {"this_property": ["r²SCAN single point with electric field gradients, 2 runs (9 atoms): 16 s (1,404 k-points) and 32 s (2,340 k-points) on 16 vCPUs (AMD EPYC).", "r²SCAN single point (9 atoms, 560 k-points): 53 s on 4 vCPUs (AMD EPYC).", "Together these used 16 vCPU-minutes."]}}